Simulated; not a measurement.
{"formula": "Y3HfFe8", "space_group": "R3m", "property": "plasma frequency and Fermi velocity", "method": {"name": "r²SCAN", "program": "The DFT code and BoltzTraP2 26.3.1", "known_error": "In our tests on 28 metals, its plasma frequencies missed the measured ones by 13% in the median and were mostly too high, most of all in the magnets Fe and FeSn, at 1.7 and 2.6 times the measured."}, "notes": ["BoltzTraP2 interpolated the bands from 132 irreducible k-points. The sums over the Fermi surface are at 300 K, without spin–orbit coupling. The plasma frequency is Drude's, unscreened. All electrons are taken to have one mean free path λ, which isn't calculated. Correlations that make electrons heavier are left out.", "These are the figures of the magnetic order that is given, and can change much with that order.", "The remaining notes are on the crystal's structure and ground state.", "r²SCAN puts the magnetic metals Cr, Fe and Co too low in energy beside many of their compounds, so one that has been made can seem unstable, most of all where that element is among its competing phases.", "r²SCAN can give a metal moments that are too large, or that the real one lacks, and can choose the wrong order."], "values": {"plasma_frequency_eV": 2.71, "rms_fermi_velocity_1e5_m_per_s": 2.56, "resistivity_times_mean_free_path_1e-16_ohm_m2": 24.1, "lowest_plasma_frequency_eV": 2.7, "highest_plasma_frequency_eV": 2.72, "resistivity_times_mean_free_path_along_best_axis_1e-16_ohm_m2": 23.9, "resistivity_times_mean_free_path_along_worst_axis_1e-16_ohm_m2": 24.5, "spin_polarisation_of_current_percent": 63}, "structure": {"cell": {"a": 5.138, "c": 25.204}, "sites": [["Y", "3a", 0, 0, 0], ["Y", "3a", 0, 0, 0.1253], ["Y", "3a", 0, 0, 0.5005], ["Hf", "3a", 0, 0, 0.6253], ["Fe", "3a", 0, 0, 0.3123], ["Fe", "3a", 0, 0, 0.8127], ["Fe", "9b", 0.1658, 0.8342, 0.8981], ["Fe", "9b", 0.1685, 0.8315, 0.3937]], "relaxed_in": "r²SCAN", "starting_structure": "a calculated one from the Alexandria database"}, "ground_state": {"method": "r²SCAN", "program": "dft", "energy_above_hull_meV_per_atom": 55, "magnetic_order": "ferrimagnetic"}, "notes_on_the_results": {"notes": ["The plasma frequency is 2.72 eV in the ab plane and 2.70 along c, with a root mean square of 2.71.", "The resistivity times λ is 23.9 × 10⁻¹⁶ Ω m² in the ab plane and 24.5 along c, with a harmonic mean of 24.1.", "The mean plasma frequency is 2.44 eV for the majority spin and 1.17 eV for the minority spin, which add in squares. In these sums the two spins have 0.13 and 0.55 states per eV and atom, with root-mean-square velocities of 5.24 and 1.23 × 10⁵ m/s. With one relaxation time, the current's spin polarisation is 63%, in favour of the majority spin."]}, "run_times": {"this_property": ["r²SCAN single point with band energies, 3 runs (12 atoms, 500 k-points, spin-polarised): from 38 s (bands at 58 k-points) to 1.8 min (bands at 320 k-points) on 16 vCPUs (AMD EPYC), summing to 3.2 min.", "BoltzTraP2, band interpolation and Boltzmann transport, 2 runs (12 atoms, 16 bands): 7 s (58 irreducible k-points) and 9 s (132 irreducible k-points) on 4 vCPUs (AMD EPYC).", "Together these used 52 vCPU-minutes."]}}